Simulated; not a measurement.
{"material": "amorphous SiO₂/largely crystalline HfO₂ with an oxide layer of 50% Tb and 50% W", "family": "dipole layers between amorphous silica and largely crystalline hafnia", "design": {"dopant": "W", "codopant": "Tb", "share": 50}, "added_cations_1e14_per_cm2": {"Tb": 3.63, "W": 3.63}, "method": "Learned potentials made this structure. NEP89 quenched the two films, and PET-MAD relaxed them, and then, with every mass set to 25 u, melted the middle of the stack at 5000 K, held it at 3200 K for 4.5 ps, cooled it to 1400 K in 9 ps and then to 100 K, and relaxed it. r²SCAN in our DFT code at 500 eV (PAW, Γ point, dipole correction) then relaxed it for up to 12 steps, towards 0.12 eV/Å. Atoms tagged 0 stayed where the potentials put them, and those tagged 2 moved as one body. The undoped stacks' and crystalline oxides' values were calculated beforehand in our DFT code, with the same PAW files. A threshold shift is the vacuum step of a blank, which is the same stack with a layer of HfO₂, less this stack's. The learned potential is poor for open 4f shells, so it melted Y in place of Tb, and only the DFT relaxation tells the two apart. There Tb is trivalent, with its 4f electrons held in the core, so their levels are left out of the gap.", "check_against_measurements": "This method missed its check: for six elements, differences between mean shifts were 0.32 V off, where 0.25 was allowed and predicting no change gives 0.44. That supports a large change's direction, and not its size. The other quantities are unchecked. No measured shift was compared for Tb. No measured shift was compared for W.", "limits": "There is no silicon channel, gate metal or fixed charge, and the layer was put at the interface by hand. The potentials have no explicit long-range electrostatics. PET-MAD's energies favour large dipoles more than r²SCAN's do, so it probably exaggerates differences between layers. The slab's free faces can set its gap. The melt's height is fixed by an assumed volume for each oxide, which the added thickness mostly repeats.", "note": "This is one small glass. Its step scatters from glass to glass by 0.6 to 1.2 V, depending on the layer, so only the mean of many is a prediction. A state's shares are as our DFT code divides it among the atoms, and another division would give other shares.", "caution": "Some of these results are doubtful; see the notes after them.", "zero_of_the_shifts": "The blank only adds HfO₂ to HfO₂, which should shift nothing, yet its vacuum step lies 0.26 ± 0.05 V from that of the stack with no layer, for an unknown cause. So the zero of these shifts is unsure by about that much, and those from the blank were mostly more negative than the measured ones. This layer's mean shift is negative from the blank and positive from the stack with no layer, so the calculation doesn't show which way it moves a threshold.", "threshold_shift_of_all_cells_V": {"mean": -0.208, "standard_error": 0.063, "cells": 125, "mean_from_the_stack_with_no_layer": 0.048}, "r2SCAN": {"vacuum_step_hafnia_less_silica_eV": -1.129, "slab_gap_eV": 2.922, "highest_filled_state_shares": {"O": 0.94, "Si": 0.0, "Hf": 0.06, "W": 0.0, "Tb": 0.0}, "lowest_empty_state_shares": {"O": 0.4, "Si": 0.02, "Hf": 0.01, "W": 0.55, "Tb": 0.02}, "threshold_shift_V": 0.178, "largest_force_left_eV_per_angstrom": 0.117, "dopants": {"Tb": {"effective_coordination_number": 5.25, "oxygen_bond_angstrom": 2.247, "share_of_its_oxygens_on_Si": 0.39, "share_of_its_oxygens_on_Hf": 0.39}, "W": {"effective_coordination_number": 4.41, "oxygen_bond_angstrom": 1.821, "share_of_its_oxygens_on_Si": 0.37, "share_of_its_oxygens_on_Hf": 0.37}}, "Si_O_Si_bridges": 41, "oxygens_on_one_Si": 14, "O_O_bonds": 0}, "structure_from_the_learned_potentials": {"cell_angstrom": [10.5, 10.5, 30.0], "elements": "O O O O Si O O Si O O O Si O O Si O O Si O O O O O O O O O O Si O Si O Si O O Si O Si O O O O Si O Si O O Si O O Si Si Si O O Si O O O O O Si Si O Si Si O Si Si Si O O O O O O O O O O Hf Hf Hf Hf Hf O Hf O O Hf Hf O O O O O O O O Hf O O O Hf Hf O Hf O O Hf Hf O Hf O O Hf O O O O O O Hf O O Hf Hf Hf O O Hf Hf Hf O Hf O O O O O O O O O O W O O W O W O Tb O Tb O O O O O Tb O O W Tb O O O O O", "tags": "01000010101100001000110010110110011101110110101010101000111111100011011021212121222121112212122222112212122111122221211112211211211122221111122111111111111111111111111111", "positions_angstrom": [[1.927, 1.31, 7.694], [8.827, 7.231, 13.694], [3.949, 4.829, 5.922], [0.362, 1.265, 5.573], [1.901, 1.433, 6.061], [4.692, 8.739, 5.438], [7.313, 7.384, 11.438], [2.369, 4.428, 6.052], [1.546, 2.285, 13.022], [0.579, 6.617, 7.496], [6.61, 4.266, 15.382], [5.968, 6.866, 10.657], [9.398, 4.539, 7.273], [5.057, 4.369, 8.123], [8.849, 8.543, 6.118], [2.846, 0.21, 5.546], [3.9, 9.488, 11.908], [0.757, 1.27, 8.81], [10.086, 7.746, 5.397], [2.122, 8.178, 5.917], [0.375, 1.329, 15.145], [1.597, 6.686, 11.182], [7.41, 8.107, 5.485], [7.438, 3.297, 8.499], [5.937, 3.086, 10.536], [5.612, 6.641, 6.732], [5.196, 7.924, 9.666], [3.606, 1.549, 11.586], [5.364, 5.053, 6.692], [4.656, 5.97, 15.608], [6.77, 2.118, 11.562], [6.166, 9.104, 7.556], [8.04, 3.655, 7.022], [3.695, 3.844, 13.008], [0.179, 5.078, 9.59], [9.824, 9.004, 9.046], [9.86, 1.13, 8.005], [9.886, 8.565, 16.606], [6.031, 0.71, 11.794], [0.348, 1.699, 10.292], [2.357, 2.89, 5.499], [10.107, 0.572, 12.511], [8.269, 6.451, 12.384], [6.804, 4.389, 6.211], [3.139, 2.362, 12.906], [1.598, 4.3, 7.508], [7.424, 5.19, 12.966], [5.981, 8.136, 6.249], [8.289, 1.879, 11.088], [1.528, 5.65, 5.298], [4.564, 0.258, 11.232], [9.491, 1.085, 6.418], [6.212, 4.063, 9.262], [8.904, 10.156, 5.966], [3.611, 9.394, 7.744], [0.962, 7.053, 5.979], [6.716, 2.868, 13.04], [10.049, 7.676, 9.909], [9.052, 10.045, 10.14], [0.699, 9.898, 8.857], [6.498, 5.547, 9.86], [9.543, 0.847, 10.993], [9.008, 6.467, 15.11], [8.875, 8.168, 7.692], [4.966, 9.235, 8.635], [0.256, 5.11, 8.011], [4.92, 6.444, 11.86], [0.162, 6.364, 10.601], [3.306, 9.262, 6.145], [0.154, 1.698, 13.59], [4.854, 0.013, 9.632], [8.444, 2.309, 6.198], [2.539, 6.554, 24.64], [0.733, 2.934, 18.835], [2.535, 1.305, 24.643], [1.188, 0.482, 18.86], [6.037, 8.994, 24.699], [7.528, 2.95, 18.829], [4.284, 1.344, 22.689], [0.709, 9.324, 17.094], [9.538, 5.183, 23.169], [4.287, 2.598, 24.273], [0.788, 7.846, 24.271], [9.422, 4.037, 19.064], [7.786, 7.847, 24.27], [7.972, 5.577, 18.814], [0.594, 6.718, 20.551], [10.262, 7.127, 15.906], [7.786, 1.347, 22.688], [0.787, 2.596, 24.272], [0.905, 1.649, 20.569], [2.538, 8.995, 24.702], [9.382, 7.938, 20.5], [0.789, 4.068, 22.883], [0.783, 1.346, 22.687], [2.538, 3.746, 24.7], [9.536, 6.551, 24.641], [7.784, 6.597, 22.686], [7.891, 2.012, 15.35], [2.606, 9.428, 18.453], [6.035, 6.554, 24.641], [9.537, 3.742, 24.694], [3.97, 8.398, 19.561], [2.54, 10.433, 23.174], [9.975, 9.539, 19.251], [6.037, 1.305, 24.643], [6.037, 5.183, 23.17], [6.329, 7.911, 20.281], [9.505, 5.375, 21.051], [7.813, 6.591, 20.567], [4.196, 1.466, 20.643], [7.787, 9.32, 22.883], [6.037, 10.434, 23.173], [9.538, 8.991, 24.694], [6.038, 3.745, 24.698], [7.504, 1.78, 20.626], [4.285, 6.595, 22.684], [7.639, 6.762, 15.974], [6.086, 5.506, 21.088], [9.421, 2.706, 20.599], [4.464, 5.515, 18.751], [4.287, 4.068, 22.883], [4.287, 7.845, 24.271], [8.922, 8.383, 17.92], [2.476, 0.291, 21.112], [7.788, 2.598, 24.271], [5.841, 9.527, 19.188], [7.697, 1.581, 17.417], [4.287, 9.318, 22.884], [2.56, 5.832, 20.802], [0.402, 1.694, 17.152], [4.504, 6.626, 20.454], [9.539, 10.433, 23.171], [0.791, 9.319, 22.884], [2.538, 5.183, 23.17], [7.787, 4.07, 22.882], [9.803, 0.168, 20.915], [9.388, 0.542, 17.727], [5.777, 2.658, 20.742], [6.562, 10.258, 17.036], [5.873, 0.058, 21.052], [9.538, 1.301, 24.644], [0.786, 6.594, 22.686], [7.452, 0.361, 19.202], [2.974, 7.835, 17.116], [6.976, 8.679, 16.177], [1.204, 8.416, 19.575], [0.5, 5.503, 18.986], [2.972, 6.542, 15.918], [9.399, 3.035, 17.193], [3.854, 1.496, 16.145], [2.571, 2.467, 16.915], [5.334, 4.991, 13.582], [6.04, 7.866, 17.597], [2.436, 4.425, 18.872], [3.761, 1.634, 14.325], [9.569, 5.861, 11.673], [9.149, 4.86, 15.009], [5.932, 8.672, 14.825], [2.704, 2.816, 20.413], [3.096, 7.602, 12.233], [2.129, 5.169, 16.608], [2.442, 7.055, 14.294], [7.978, 3.488, 14.362], [6.279, 5.564, 17.389], [3.384, 10.35, 16.548], [5.408, 2.059, 16.768], [9.505, 2.866, 13.467], [4.226, 0.327, 18.913], [8.722, 9.208, 15.586]]}, "structure_after_r2SCAN": {"cell_angstrom": [10.5, 10.5, 30.0], "elements": "O O O O Si O O Si O O O Si O O Si O O Si O O O O O O O O O O Si O Si O Si O O Si O Si O O O O Si O Si O O Si O O Si Si Si O O Si O O O O O Si Si O Si Si O Si Si Si O O O O O O O O O O Hf Hf Hf Hf Hf O Hf O O Hf Hf O O O O O O O O Hf O O O Hf Hf O Hf O O Hf Hf O Hf O O Hf O O O O O O Hf O O Hf Hf Hf O O Hf Hf Hf O Hf O O O O O O O O O O W O O W O W O Tb O Tb O O O O O Tb O O W Tb O O O O O", "tags": "01000010101100001000110010110110011101110110101010101000111111100011011021212121222121112212122222112212122111122221211112211211211122221111122111111111111111111111111111", "positions_angstrom": [[1.927, 1.31, 7.694], [8.821, 7.322, 13.568], [3.949, 4.829, 5.922], [0.362, 1.265, 5.573], [1.901, 1.433, 6.061], [4.692, 8.739, 5.438], [7.302, 7.43, 11.349], [2.369, 4.428, 6.052], [1.456, 2.358, 12.856], [0.579, 6.617, 7.496], [6.592, 4.336, 15.326], [5.95, 6.874, 10.617], [9.398, 4.539, 7.273], [5.057, 4.369, 8.123], [8.849, 8.543, 6.118], [2.846, 0.21, 5.546], [3.833, 9.546, 11.851], [0.757, 1.27, 8.81], [10.086, 7.746, 5.397], [2.122, 8.178, 5.917], [0.296, 1.429, 15.008], [1.59, 6.664, 11.131], [7.41, 8.107, 5.485], [7.438, 3.297, 8.499], [5.874, 3.075, 10.49], [5.612, 6.641, 6.732], [5.151, 7.912, 9.634], [3.532, 1.591, 11.459], [5.364, 5.053, 6.692], [4.491, 6.024, 15.465], [6.71, 2.144, 11.541], [6.166, 9.104, 7.556], [8.04, 3.655, 7.022], [3.622, 3.882, 12.88], [0.177, 5.048, 9.583], [9.812, 9.002, 9.037], [9.86, 1.13, 8.005], [9.763, 8.736, 16.414], [5.949, 0.759, 11.826], [0.302, 1.709, 10.27], [2.357, 2.89, 5.499], [10.028, 0.596, 12.46], [8.248, 6.5, 12.302], [6.804, 4.389, 6.211], [3.049, 2.41, 12.773], [1.598, 4.3, 7.508], [7.391, 5.264, 12.916], [5.981, 8.136, 6.249], [8.213, 1.874, 11.036], [1.528, 5.65, 5.298], [4.517, 0.305, 11.186], [9.491, 1.085, 6.418], [6.206, 4.061, 9.252], [8.904, 10.156, 5.966], [3.611, 9.394, 7.744], [0.962, 7.053, 5.979], [6.654, 2.972, 12.966], [10.05, 7.671, 9.886], [9.011, 10.043, 10.097], [0.693, 9.897, 8.864], [6.492, 5.545, 9.846], [9.478, 0.86, 10.94], [8.937, 6.57, 14.997], [8.875, 8.168, 7.692], [4.966, 9.235, 8.635], [0.256, 5.11, 8.011], [4.91, 6.473, 11.824], [0.149, 6.349, 10.571], [3.306, 9.262, 6.145], [0.081, 1.783, 13.46], [4.891, 0.026, 9.612], [8.444, 2.309, 6.198], [2.32, 6.734, 24.439], [0.538, 3.083, 18.66], [2.316, 1.484, 24.442], [0.987, 0.62, 18.697], [5.818, 9.174, 24.498], [7.323, 3.116, 18.612], [4.065, 1.524, 22.488], [0.575, 9.535, 16.86], [9.318, 5.363, 22.967], [4.068, 2.777, 24.072], [0.569, 8.026, 24.069], [9.227, 4.188, 18.865], [7.567, 8.027, 24.069], [7.811, 5.745, 18.638], [0.382, 6.881, 20.346], [10.164, 7.266, 15.803], [7.567, 1.527, 22.487], [0.568, 2.776, 24.07], [0.705, 1.812, 20.383], [2.318, 9.174, 24.501], [9.168, 8.105, 20.302], [0.57, 4.248, 22.681], [0.564, 1.525, 22.486], [2.318, 3.925, 24.499], [9.317, 6.731, 24.44], [7.565, 6.776, 22.485], [7.823, 2.041, 15.158], [2.392, 9.559, 18.234], [5.816, 6.733, 24.439], [9.318, 3.922, 24.493], [3.78, 8.568, 19.327], [2.32, 10.613, 22.972], [9.762, 9.709, 19.086], [5.818, 1.484, 24.442], [5.818, 5.363, 22.968], [6.124, 8.072, 20.049], [9.299, 5.546, 20.859], [7.608, 6.756, 20.377], [3.985, 1.614, 20.437], [7.568, 9.499, 22.682], [5.818, 10.613, 22.972], [9.318, 9.171, 24.493], [5.818, 3.925, 24.496], [7.288, 1.952, 20.415], [4.066, 6.774, 22.482], [7.537, 6.869, 15.799], [5.877, 5.68, 20.886], [9.204, 2.875, 20.403], [4.27, 5.682, 18.563], [4.068, 4.247, 22.682], [4.068, 8.025, 24.069], [8.773, 8.551, 17.708], [2.27, 0.443, 20.914], [7.568, 2.777, 24.07], [5.638, 9.688, 18.962], [7.504, 1.724, 17.206], [4.068, 9.497, 22.683], [2.35, 6.006, 20.603], [0.229, 1.82, 16.995], [4.305, 6.798, 20.247], [9.32, 10.612, 22.97], [0.572, 9.499, 22.683], [2.318, 5.362, 22.969], [7.567, 4.249, 22.68], [9.572, 0.341, 20.733], [9.2, 0.692, 17.558], [5.555, 2.819, 20.516], [6.423, 10.37, 16.819], [5.647, 0.21, 20.833], [9.318, 1.48, 24.442], [0.567, 6.774, 22.485], [7.245, 0.522, 19.004], [2.684, 7.827, 17.016], [6.861, 8.788, 15.977], [0.99, 8.57, 19.37], [0.299, 5.66, 18.793], [2.786, 6.56, 15.797], [9.225, 3.174, 16.994], [3.723, 1.488, 16.013], [2.424, 2.427, 16.789], [5.27, 5.003, 13.513], [5.904, 7.98, 17.38], [2.242, 4.582, 18.716], [3.619, 1.657, 14.196], [9.534, 5.856, 11.618], [9.123, 4.969, 14.9], [5.836, 8.756, 14.608], [2.493, 2.965, 20.25], [3.061, 7.639, 12.192], [1.952, 5.147, 16.416], [2.247, 7.103, 14.193], [7.953, 3.586, 14.271], [6.128, 5.664, 17.232], [3.335, 10.295, 16.332], [5.268, 2.153, 16.572], [9.452, 2.972, 13.335], [4.017, 0.508, 18.67], [8.602, 9.328, 15.373]]}, "notes_on_the_results": {"known_limit": "Where our DFT code holds a lanthanide's 4f shell in the core, it uses pslibrary's PAW files with an added f projector. That projector was set by agreement with VASP, so a repeat in VASP isn't wholly independent. "}, "run_times": ["melt and quench of 2 cells with the learned potential PET-MAD, 64 runs (170 atoms): 2,822 to 5,839 s each on 4 vCPUs (AMD EPYC, Intel Xeon).", "r²SCAN relaxation in our DFT code, 128 runs (170 atoms): 163 to 1,241 s each on 16 vCPUs (AMD EPYC, Intel Xeon).", "HSE06 single point in our DFT code, 3 runs (170 atoms): 606 to 1,069 s each on 16 vCPUs (AMD EPYC, Intel Xeon)."]}